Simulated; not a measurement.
{"formula": "TiNiPtAl", "space_group": "F-43m", "property": "orbital make-up of the electronic states", "method": {"name": "r²SCAN, with Löwdin's projections of the states", "program": "our DFT code", "known_error": "In our tests on 61 crystals, our DFT code and VASP agreed within 0.05 eV on a centre and 1 point on a share nine times in ten, but another choice of orbitals often changes a share by 10 to 60% of itself, and typically moves a centre by 0.1 eV, or by 0.3 for an early metal's d and 0.7 for a metal's p."}, "notes": ["Our DFT code projects the states on free atoms' orbitals, made orthogonal by Löwdin's method, and our own script averages over energy, so counts and shares are approximate.", "A shell's centre is the mean energy of the middle 80% of its filled states, over all its element's atoms, and its marks are the means around their 10% and 90% points. Its count includes its share of the bonds, so a formally empty shell has one too.", "Energies are from the Fermi level, and states are counted down to −12 eV, or −17 for Ti 3d and Al 3p. A shell may have gaps between its marks, so its centre is a mean and needn't be a level. Weight in a distant band can pull a mark far out, and the centre too.", "Densities of states are of both spins, and are converged to about 5%, except beside narrow peaks and in dips. Those at the Fermi level are averaged over about 0.1 eV, so beside a steep edge they take in its tail.", "The rest of the states lies in shells that aren't named, such as most elements' outer s, or in no orbital, as between the atoms. Most metals' empty p shells aren't projected on, so their neighbours' counts and shares take in part of that weight.", "These states are calculated without spin–orbit coupling, which would split Pt 5d."], "values": {"filled_shells": {"Ti 3d": {"electrons_per_atom": 2.9, "centre_eV": -2.86, "lower_mark_eV": -5.9, "upper_mark_eV": -0.3}, "Ni 3d": {"electrons_per_atom": 8.9, "centre_eV": -2.01, "lower_mark_eV": -3.4, "upper_mark_eV": -0.7}, "Pt 5d": {"electrons_per_atom": 8.9, "centre_eV": -4.72, "lower_mark_eV": -6.0, "upper_mark_eV": -2.5}, "Al 3p": {"electrons_per_atom": 2.6, "centre_eV": -4.07, "lower_mark_eV": -6.9, "upper_mark_eV": -1.0}}, "states_at_the_fermi_level_per_eV_per_atom": 0.79, "mean_states_per_eV_per_atom_in_ranges_from_the_fermi_level": {"−1.5 to 0 eV": 0.53, "−0.3 to 0 eV": 0.72, "0 to 0.3 eV": 0.82, "0 to 1.5 eV": 0.96}, "shares_at_the_fermi_level_percent": {"Ti 3d": 39, "Ni 3d": 32, "Pt 5d": 11, "Al 3p": 11, "the rest": 7}, "states_at_the_fermi_level_per_eV_per_atom_of_its_element": {"Ti 3d": 1.24, "Ni 3d": 1.0, "Pt 5d": 0.36, "Al 3p": 0.33}}, "structure": {"cell": {"a": 6.06}, "sites": [["Ti", "4a", 0, 0, 0], ["Ni", "4c", 0.25, 0.25, 0.25], ["Pt", "4d", 0.75, 0.75, 0.75], ["Al", "4b", 0.5, 0.5, 0.5]], "relaxed_in": "r²SCAN", "starting_structure": "a calculated one from the Open Quantum Materials Database"}, "ground_state": {"method": "r²SCAN", "program": "our DFT code", "energy_above_hull_meV_per_atom": 7, "magnetic_order": "none"}, "notes_on_the_results": {"notes": ["Within 1.5 eV of the Fermi level the density of states, per eV and atom and averaged over about 0.1 eV, is highest (1.86) at +1.25 eV. Within 1.5 eV of the Fermi level it is lowest (0.064) at −1.15 eV."]}, "run_times": {"this_property": ["Our DFT code, r²SCAN single point with density of states (4 atoms, 10×10×10 k-mesh, 19×19×19 k-mesh for the density of states): 18 s on 4 vCPUs (AMD EPYC)."]}}